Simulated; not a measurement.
{"formula": "Rb2CaNpO4", "space_group": "P2/m", "property": "magnetic ordering temperature, exchange couplings and magnons", "method": {"name": "r²SCAN+U (U = 1 eV on Np) fit to collinear orders' energies, with a classical Monte Carlo", "program": "The DFT code and UppASD 6.0.2", "known_error": "Our tests had too few crystals with such spins to give its error."}, "notes": ["These values belong to the calculated collinear order, which may well not be the real one, and another order would have others.", "The couplings are from the energies of collinear orders, with the relaxed crystal held. 16 runs were made, in cells of up to 32 atoms. The k-meshes have 18 to 48 points.", "The Curie–Weiss temperature is much rougher than an ordering temperature, and can have the wrong sign where couplings compete.", "With the same couplings, quantum spins S would have mean-field and Curie–Weiss temperatures (S + 1)/S times as large as these classical ones.", "With a U the couplings and magnons may still be too strong. Classical spins order too low, which can hide that in the temperature.", "The remaining notes are on the crystal's structure and ground state.", "The ground state's moments on neptunium are the spins alone, without the orbital moments that spin–orbit coupling brings. The real moments on neptunium, and their order, may be quite different, or they may vanish.", "With spin–orbit coupling a gap in r²SCAN+U is usually too narrow, so it needn't be nearer the real one than the gap without.", "r²SCAN+U can choose the wrong magnetic order, or give one to a crystal that really has none."], "caution": "Some of these results are doubtful; see the notes after them.", "values": {"curie_temperature_K": null}, "structure": {"cell": {"a": 6.079, "b": 3.573, "c": 6.804, "beta": 107.28}, "sites": [["Rb", "1a", 0, 0, 0], ["Rb", "1e", 0.5, 0.5, 0], ["Ca", "1f", 0, 0.5, 0.5], ["Np", "1g", 0.5, 0, 0.5], ["O", "2m", 0.2488, 0, 0.6754], ["O", "2n", 0.2858, 0.5, 0.3192]], "relaxed_in": "r²SCAN+U (U = 1 eV on Np)", "starting_structure": "a calculated one from the Alexandria database"}, "ground_state": {"method": "r²SCAN+U", "program": "dft", "energy_above_hull_meV_per_atom": 0, "magnetic_order": "ferromagnetic", "kind_of_order_is_decided_in_this_method": false}, "notes_on_the_results": {"notes": ["Because of the f moments of Np, none of the figures below is given as a value.", "They are fitted to E = −Σ J e·e over pairs of unit vectors, so a positive J favours parallel spins. There are 5 couplings, out to 7.1 Å, which take in those of longer bonds. Of the couplings, 2 are too small to tell from none, and taken as none. The fit misses the energies by 0.01 meV per spin, where those energies span 1.6 meV per spin. The spins are Np 3.0 μB, by the orders' net moments. Spin–orbit coupling is left out, and the functional describes the f moments of Np badly, so what follows may be far from the truth. One of the orders lies 0.06 meV per spin below the calculated order.", "The chief couplings in meV, each with the first atom's number of such neighbours: Np–Np +0.75 (2 at 3.57 Å), −0.03 (2 at 6.08 Å), +0.02 (2 at 7.15 Å).", "All of one atom's couplings add up to: Np +1.49 meV.", "Cooled in UppASD, the model ends in a spiral or canted state, 0.05 meV per spin below this order. That gain is 6.5% of the cooled state's energy. In that state the Np–Np pairs at 6.08 Å that are parallel in this order have a mean cosine of −1.00.", "In a classical Monte Carlo (UppASD) the cooled state orders at 1.1 K, against 6.2 K in mean field. That state isn't the collinear order that was calculated. In one direction its order has next to no stiffness, since its layers or chains are hardly coupled or since couplings cancel, and a lone layer or chain of such spins never quite orders. So the Monte Carlo's figure is only an estimate: the temperature at which the order spreads across the finite sample that was simulated, or across one of its layers. Whether and where the real crystal orders would depend on its anisotropy and on quantum fluctuations, which are left out. The Curie–Weiss temperature is +5.8 K for these classical spins.", "The remaining notes are on the crystal's structure and ground state.", "The magnetic order is undecided, since the lowest states are too close to rank with confidence.", "The gap depends on the order: in r²SCAN+U and on the same k-points, another state, with opposed spins and no net moment, has a gap that is 0.07 eV wider."]}, "run_times": {"this_property": ["r²SCAN+U single point, 12 runs (16 atoms, spin-polarised): from 48 s (36 k-points) to 1.9 min (40 k-points) on 4 vCPUs (Intel Xeon), summing to 15 min.", "r²SCAN+U single point, 4 runs (32 atoms, spin-polarised): from 18 s to 66 s (both of those: 18 k-points) on 16 vCPUs, summing to 2.6 min.", "UppASD, classical Heisenberg Monte Carlo temperature scan with the model's ground state (1 spin and 3 couplings per cell, supercells of some thousands of spins): 34 s on 16 vCPUs (AMD EPYC).", "Together these used 1.8 vCPU-hours."]}}